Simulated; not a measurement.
{"formula": "Tl3Bi2InS6", "space_group": "C2/m", "property": "relaxed structure and formation energy", "method": {"name": "r²SCAN+rVV10", "program": "dft"}, "notes": ["A learned potential took the relaxation's first steps, and DFT finished it. No distortion of lower symmetry was looked for, except any that an order of spins or orbitals brings, so the crystal may be unstable against one.", "The values with spin–orbit coupling rest on a further run, with no atom moved. All the others leave it out. In our tests on four compounds of Pb, formation energies lay 0.12 eV per atom below measured enthalpies on average without the coupling, and 0.03 below with it.", "The hull is built from a list of measured and predicted phases of these elements, in the same method. Most of those were relaxed by a learned potential and then loosely by DFT, which in a few left the potential's cell as it was.", "Without spin–orbit coupling, which lowers free atoms of Tl, Pb, Bi and Po, the cohesive energy is too high.", "A label such as Tl1 counts that element's sites, in the structure's order.", "Our list of phases has no other structure of this formula, so none was compared.", "Its two gaps alone don't show whether spin–orbit coupling has inverted the bands.", "Without spin–orbit coupling, the gap in r²SCAN+rVV10 of a compound of Pb, Bi or Po can be far wider than the real one, as it is in PbTe and Bi₂Te₃.", "With spin–orbit coupling a gap in r²SCAN+rVV10 is usually too narrow, unless the bands are inverted, so it needn't be nearer the real one than the gap without."], "values": {"formation_energy_eV_per_atom": -0.565, "energy_above_hull_meV_per_atom": 7, "cohesive_energy_eV_per_atom": 3.34, "band_gap_eV": 1.14, "gap_is_direct": false, "least_direct_gap_eV": 1.35, "density_g_per_cm3": 7.18, "volume_Å3_per_atom": 25.79, "magnetic_order": "none", "formation_energy_with_spin_orbit_eV_per_atom": -0.473, "band_gap_with_spin_orbit_eV": 0.82, "least_direct_gap_with_spin_orbit_eV": 1.0, "dimensions_of_bonding": 3, "is_polar": false, "nearest_neighbours_Å": {"In–S": 2.65, "Bi–S": 2.82, "Tl–S": 3.14}, "neighbours": {"Tl1": "6 S (4 at 3.15 and 2 at 3.25 Å) [TlS₆ octahedron, angles 74 to 106°]", "Tl2": "6 S (2 at 3.14, 2 at 3.15 and 2 at 3.26 Å) [TlS₆ octahedron, angles 74 to 103°]", "Bi": "6 S (4 at 2.82 and 2 at 2.85 Å) [BiS₆ octahedron, angles 82 to 94°]", "In": "6 S (4 at 2.65 and 2 at 2.69 Å) [InS₆ octahedron]", "S1": "1 In at 2.69 Å, 2 Bi at 2.85 Å and 3 Tl (2 at 3.14 and 1 at 3.25 Å)", "S2": "1 In at 2.65 Å, 2 Bi at 2.82 Å and 3 Tl (2 at 3.15 and 1 at 3.26 Å)"}, "shortest_distances_of_other_pairs_Å": {"Tl–Tl": 3.96}, "lowest_mixture_of_other_formulas": [{"formula": "TlBiS2", "space_group": "R-3m", "share_of_atoms": 0.667, "formation_energy_eV_per_atom": -0.502, "structure_is_from": "the Materials Project"}, {"formula": "TlInS2", "space_group": "P6_3/mmc", "share_of_atoms": 0.333, "formation_energy_eV_per_atom": -0.714, "structure_is_from": "the Materials Project"}], "energy_above_that_mixture_meV_per_atom": 7}, "structure": {"cell": {"a": 6.971, "b": 12.025, "c": 7.738, "beta": 107.4}, "sites": [["Tl", "2a", 0, 0, 0], ["Tl", "4g", 0, 0.3295, 0], ["Bi", "4h", 0, 0.1664, 0.5], ["In", "2d", 0, 0.5, 0.5], ["S", "4i", 0.2551, 0, 0.7111], ["S", "8j", 0.2244, 0.3427, 0.7031]], "relaxed_in": "r²SCAN+rVV10", "before_relaxation": {"source": "a calculated one from the Alexandria database", "space_group": "C2/m", "cell": {"a": 7.071, "b": 12.208, "c": 7.811, "beta": 107.54}, "sites": [["Tl", "2a", 0, 0, 0], ["Tl", "4g", 0, 0.3306, 0], ["Bi", "4h", 0, 0.1665, 0.5], ["In", "2d", 0, 0.5, 0.5], ["S", "4i", 0.2532, 0, 0.7082], ["S", "8j", 0.2247, 0.3424, 0.7018]]}}, "notes_on_the_results": {"notes": ["Through its 6 S, each Tl shares edges with 6 Tl, 4 Bi and 2 In, and corners with 4 Bi and 2 In. Through its 6 S, Bi shares edges with 6 Tl, 3 Bi and 3 In, and corners with 6 Tl. Through its 6 S, In shares edges with 6 Tl and 6 Bi, and corners with 6 Tl.", "The formation energy is relative to hcp Tl, rhombohedral Bi, fcc In and orthorhombic S₈.", "No moments survive from a start with parallel spins.", "The band gap is indirect, from a point near k = (0.09, 0.27, 0.43) to the zone-boundary point k = (0.5, 0.5, −0.5). The least direct gap lies at the zone-boundary point k = (0, 1, 0). Here k is in the reciprocal axes of the conventional cell."], "on_the_method": {"known_error": "On compounds with a large volume per atom in our tests, it missed measured formation enthalpies by 0.06 eV per atom and volumes by 1.7% on average. Its competing phases and elements may have used any of our builds. Put on one zero, their energies agreed within 0.13 meV per atom in nine of ten, but about one magnetic run in fifty ended in another state."}}, "run_times": {"relaxation_and_ground_state": ["The learned potential PET-MAD, first guess at the structure, which DFT may not use (12 atoms): 8 s on 4 vCPUs (AMD EPYC).", "r²SCAN+rVV10 single point, 2 runs (12 atoms): 8 s (3×3×3 k-mesh) and 15 s (30 k-points, spin-polarised) on 4 vCPUs (Intel Xeon).", "r²SCAN+rVV10 relaxation, 2 runs (12 atoms): 9 s (135 k-points, 5 steps) and 13 s (30 k-points, 7 steps) on 16 vCPUs.", "r²SCAN+rVV10 single point with band energies, 2 runs (12 atoms, 32 k-points): 5 s (bands at 46 k-points) and 6 s (bands at 78 k-points) on 16 vCPUs (AMD EPYC).", "r²SCAN+rVV10 single point with band energies (12 atoms, 32 k-points, bands at 17 k-points): 14 s on 4 vCPUs (Intel Xeon).", "r²SCAN+rVV10+SOC single point with band energies, 2 runs (12 atoms, 3×3×3 k-mesh): 9 s (with a search for the band edges over many further k-points) and 11 s (bands at 9 k-points) on 16 vCPUs.", "Together these used 17 vCPU-minutes."]}}